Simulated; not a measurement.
{"material": "amorphous BeTiO₃ on Si", "family": "amorphous insulators on silicon, germanium and other cubic channels", "design": {"channel": "Si", "host": "Be", "guest": "Ti", "share": 0.5, "nitrogen": 0}, "what": "one cell of amorphous BeTiO₃", "formula": "Be24Ti24O72", "method": "Quenched from the melt with the learned potential PET-MAD, which also gave the vibrations, and relaxed with its cell in r²SCAN (our DFT code). The gap with vibrations is from one snapshot, so its difference from the gap at rest is noisy. A gap is at Γ. It passes over one filled level for every 20 anions, and up to as many empty ones that are spread over fewer than ten atoms. The optical permittivity is from r²SCAN in VASP.", "check_against_measurements": {"summary": "This method failed its check, against internal photoemission from one group on 12 channels and photoemission from seven groups on silicon. Between channels, a change in the insulator's conduction edge over the channel's valence edge was 0.68 eV off (root mean square), where 0.5 was allowed and predicting no change gives 0.70. A change of insulator was 0.69 eV off for electrons, against 0.64, and 0.87 for holes, against 0.92. Without silica, both were about twice as far off as predicting no change. Against internal photoemission, the conduction edges of insulators other than silica lay 0.5 eV too low on silicon, on average, and 0.5 eV too high on germanium. Barriers for holes were 0.7 eV too high on average, and Al₂O₃'s and HfO₂'s on silicon 0.9 to 2.3 eV too high. Nine of the alloy channels weren't compared, SiGe among them. The channel's gap, which the barrier for electrons subtracts, is unchecked, as are the density, the permittivity and the bonds.", "properties": {}}, "caveats": ["By our own rule, a cell is partly crystallised if its cations' strongest Bragg peak is over half a perfect crystal's. Glassy ones have 0.15 to 0.4 of it, and some lie between.", "The hybrid's gaps of these glasses can miss those of real films by about 2 eV either way. Silica's is 9.9 eV against a measured 8.9 (Afanas'ev and Stesmans, 2000)."], "quench_ps": 15.0, "partly_crystallised": false, "density_g_cm3": 2.923, "optical_permittivity_zz": 3.596, "gap_ev": {"r2scan": 3.412, "hse06": 4.66, "dielectric_dependent_pbe0": 5.714, "dielectric_dependent_pbe0_with_vibrations": 5.354}, "cations": {"Be": {"anions_around": 3.458, "median_bond_angstrom": 1.577}, "Ti": {"anions_around": 5.375, "median_bond_angstrom": 1.921}}, "largest_force_left_ev_angstrom": 0.04, "structure_from_learned_potential": {"lattice_angstrom": [[11.224, 0.0, 0.0], [0.0, 11.224, 0.0], [0.0, 0.0, 11.224]], "sites_fractional": [["O", 0.6583, 0.7853, 0.6613], ["Be", 0.0759, 0.7093, 0.0232], ["Ti", 0.1562, 0.2453, 0.0437], ["Be", 0.3898, 0.1981, 0.4357], ["Ti", 0.6011, 0.1267, 0.506], ["O", 0.1216, 0.2418, 0.8582], ["O", 0.7136, 0.1527, 0.8473], ["O", 0.5208, 0.2268, 0.0125], ["O", 0.7219, 0.1641, 0.6156], ["Ti", 0.2951, 0.7232, 0.459], ["O", 0.9148, 0.6966, 0.3316], ["Ti", 0.7809, 0.9775, 0.1119], ["O", 0.0819, 0.2398, 0.6024], ["O", 0.3981, 0.4463, 0.1547], ["Ti", 0.9021, 0.2425, 0.1513], ["Be", 0.8302, 0.0906, 0.3669], ["O", 0.3593, 0.739, 0.9484], ["Be", 0.9516, 0.9961, 0.4861], ["O", 0.8409, 0.0909, 0.2197], ["Ti", 0.2378, 0.87, 0.2392], ["O", 0.5873, 0.6108, 0.8784], ["O", 0.3024, 0.8966, 0.3885], ["O", 0.8815, 0.3202, 0.5113], ["O", 0.3895, 0.332, 0.345], ["O", 0.3269, 0.5694, 0.4607], ["O", 0.1085, 0.7078, 0.4454], ["Ti", 0.065, 0.7711, 0.5859], ["O", 0.2019, 0.0545, 0.9802], ["Ti", 0.5912, 0.5953, 0.439], ["O", 0.7675, 0.8325, 0.1816], ["O", 0.144, 0.8292, 0.0152], ["O", 0.8964, 0.2667, 0.7421], ["Ti", 0.6572, 0.5553, 0.7407], ["O", 0.6915, 0.4042, 0.7658], ["O", 0.6824, 0.8245, 0.8989], ["O", 0.2497, 0.2173, 0.1958], ["O", 0.8206, 0.6271, 0.0149], ["O", 0.6556, 0.4185, 0.0161], ["Be", 0.9566, 0.9481, 0.7155], ["Ti", 0.7424, 0.8603, 0.5269], ["O", 0.3113, 0.2965, 0.003], ["O", 0.8974, 0.4282, 0.9144], ["Ti", 0.8455, 0.6941, 0.1826], ["Be", 0.637, 0.2909, 0.0751], ["Be", 0.0752, 0.391, 0.269], ["Ti", 0.5759, 0.0939, 0.9059], ["Be", 0.0358, 0.2532, 0.7349], ["Be", 0.6852, 0.2673, 0.2915], ["Ti", 0.0747, 0.6238, 0.2967], ["O", 0.8058, 0.6294, 0.7487], ["O", 0.9765, 0.4857, 0.3177], ["O", 0.4701, 0.0884, 0.3799], ["O", 0.8814, 0.7591, 0.5619], ["Be", 0.4152, 0.2561, 0.927], ["O", 0.7012, 0.1678, 0.3857], ["O", 0.2721, 0.1308, 0.6766], ["Ti", 0.3485, 0.485, 0.3108], ["Be", 0.3099, 0.8291, 0.7165], ["O", 0.7248, 0.5876, 0.2082], ["O", 0.2566, 0.9209, 0.8036], ["O", 0.0481, 0.3468, 0.1254], ["O", 0.03, 0.6375, 0.6793], ["Be", 0.0096, 0.6962, 0.8031], ["Be", 0.4028, 0.1753, 0.6864], ["O", 0.4427, 0.1864, 0.8169], ["Be", 0.5241, 0.717, 0.2232], ["Be", 0.8942, 0.6226, 0.6339], ["O", 0.0237, 0.6715, 0.1464], ["O", 0.5835, 0.2837, 0.2056], ["O", 0.5803, 0.0194, 0.7428], ["O", 0.6492, 0.0282, 0.0427], ["Ti", 0.5206, 0.7568, 0.9396], ["O", 0.3375, 0.9192, 0.1281], ["Ti", 0.4114, 0.2906, 0.1626], ["O", 0.8129, 0.3255, 0.2666], ["Be", 0.8437, 0.6774, 0.449], ["Be", 0.1997, 0.1801, 0.5689], ["O", 0.4719, 0.9313, 0.9165], ["Ti", 0.1777, 0.0854, 0.8115], ["Ti", 0.0612, 0.9777, 0.0624], ["O", 0.0934, 0.9428, 0.2185], ["O", 0.491, 0.6066, 0.3065], ["Be", 0.5222, 0.7428, 0.6256], ["O", 0.8581, 0.5542, 0.5175], ["Be", 0.1938, 0.2161, 0.3292], ["Be", 0.0086, 0.2411, 0.4741], ["O", 0.8069, 0.9584, 0.6926], ["Be", 0.7129, 0.0721, 0.7243], ["O", 0.7016, 0.719, 0.4338], ["Be", 0.9226, 0.556, 0.9491], ["O", 0.0746, 0.2796, 0.3503], ["O", 0.2544, 0.1718, 0.4441], ["O", 0.6701, 0.4602, 0.418], ["O", 0.9108, 0.9407, 0.0193], ["Ti", 0.4719, 0.9223, 0.3949], ["O", 0.1852, 0.4871, 0.2769], ["O", 0.953, 0.8208, 0.7866], ["Ti", 0.6705, 0.5675, 0.0518], ["O", 0.0243, 0.1396, 0.0806], ["O", 0.0332, 0.0444, 0.7795], ["O", 0.5588, 0.5916, 0.6091], ["O", 0.9461, 0.1205, 0.4428], ["Ti", 0.8413, 0.4312, 0.4081], ["O", 0.5524, 0.6968, 0.0877], ["O", 0.7901, 0.2493, 0.0392], ["Be", 0.5007, 0.9193, 0.7775], ["O", 0.2359, 0.7751, 0.6138], ["O", 0.4667, 0.2084, 0.5646], ["Be", 0.8298, 0.2496, 0.6201], ["O", 0.4462, 0.8027, 0.7284], ["O", 0.0322, 0.6342, 0.92], ["O", 0.6034, 0.9589, 0.5051], ["Ti", 0.3, 0.8892, 0.966], ["O", 0.524, 0.8444, 0.2726], ["Ti", 0.798, 0.3195, 0.8671], ["Ti", 0.7779, 0.8074, 0.777], ["O", 0.8293, 0.9508, 0.4268], ["O", 0.0257, 0.9315, 0.5823], ["O", 0.4575, 0.7694, 0.4979], ["O", 0.2397, 0.7085, 0.273]]}, "structure_after_r2scan": {"lattice_angstrom": [[10.865, 0.111, -0.225], [0.111, 11.792, 0.008], [-0.225, 0.008, 11.166]], "sites_fractional": [["O", 0.6709, 0.8012, 0.6403], ["Be", 0.0755, 0.7149, 0.0335], ["Ti", 0.1513, 0.2595, 0.0452], ["Be", 0.3765, 0.1433, 0.4557], ["Ti", 0.6046, 0.1062, 0.5023], ["O", 0.1279, 0.2372, 0.8591], ["O", 0.738, 0.1592, 0.8412], ["O", 0.5559, 0.2648, 0.9597], ["O", 0.7285, 0.147, 0.613], ["Ti", 0.2969, 0.7219, 0.4634], ["O", 0.9054, 0.6924, 0.3387], ["Ti", 0.7871, 0.9918, 0.1059], ["O", 0.0761, 0.246, 0.5984], ["O", 0.3711, 0.4712, 0.1389], ["Ti", 0.9036, 0.2515, 0.1625], ["Be", 0.8286, 0.0842, 0.3628], ["O", 0.3291, 0.734, 0.9241], ["Be", 0.9508, 0.9944, 0.4887], ["O", 0.8448, 0.0977, 0.2167], ["Ti", 0.224, 0.8422, 0.2207], ["O", 0.5902, 0.6013, 0.8809], ["O", 0.2976, 0.869, 0.3774], ["O", 0.8617, 0.3134, 0.5067], ["O", 0.3857, 0.3779, 0.3333], ["O", 0.3662, 0.5791, 0.4654], ["O", 0.1115, 0.6969, 0.4573], ["Ti", 0.0657, 0.7709, 0.5986], ["O", 0.2132, 0.0394, 0.9852], ["Ti", 0.5573, 0.5946, 0.4453], ["O", 0.7872, 0.8513, 0.1704], ["O", 0.1426, 0.8306, 0.0361], ["O", 0.9001, 0.2736, 0.7382], ["Ti", 0.666, 0.5518, 0.7472], ["O", 0.6878, 0.4013, 0.7634], ["O", 0.6736, 0.8192, 0.8677], ["O", 0.2418, 0.2385, 0.2026], ["O", 0.8247, 0.6257, 0.0286], ["O", 0.6487, 0.4408, 0.0642], ["Be", 0.9728, 0.9447, 0.7206], ["Ti", 0.7374, 0.8403, 0.4913], ["O", 0.3202, 0.2898, 0.0124], ["O", 0.8918, 0.4412, 0.9087], ["Ti", 0.8437, 0.7093, 0.1829], ["Be", 0.6359, 0.3101, 0.0689], ["Be", 0.0561, 0.3995, 0.2725], ["Ti", 0.5938, 0.118, 0.8983], ["Be", 0.0421, 0.2562, 0.7332], ["Be", 0.6728, 0.2493, 0.2816], ["Ti", 0.065, 0.6193, 0.3102], ["O", 0.8113, 0.6334, 0.7488], ["O", 0.9494, 0.4867, 0.3116], ["O", 0.4544, 0.0663, 0.3774], ["O", 0.8819, 0.7519, 0.5576], ["Be", 0.4176, 0.2554, 0.9251], ["O", 0.6903, 0.1525, 0.3751], ["O", 0.2628, 0.117, 0.6662], ["Ti", 0.3383, 0.5231, 0.2872], ["Be", 0.3244, 0.8343, 0.7213], ["O", 0.6982, 0.6405, 0.2083], ["O", 0.267, 0.9259, 0.8029], ["O", 0.0383, 0.3561, 0.1216], ["O", 0.0415, 0.6318, 0.6831], ["Be", 0.0278, 0.6896, 0.806], ["Be", 0.3982, 0.1481, 0.6923], ["O", 0.418, 0.1619, 0.8292], ["Be", 0.5624, 0.713, 0.218], ["Be", 0.9032, 0.613, 0.6389], ["O", 0.026, 0.6845, 0.1589], ["O", 0.5656, 0.272, 0.1899], ["O", 0.5918, 0.0173, 0.7622], ["O", 0.6452, 0.0415, 0.0345], ["Ti", 0.4929, 0.7391, 0.9215], ["O", 0.3435, 0.8924, 0.1402], ["Ti", 0.3962, 0.3213, 0.1806], ["O", 0.7946, 0.3185, 0.2704], ["Be", 0.8379, 0.6598, 0.4547], ["Be", 0.1894, 0.1801, 0.5655], ["O", 0.473, 0.8988, 0.9376], ["Ti", 0.1907, 0.084, 0.8148], ["Ti", 0.0692, 0.9924, 0.0653], ["O", 0.1003, 0.9536, 0.22], ["O", 0.4872, 0.6221, 0.2932], ["Be", 0.5342, 0.7498, 0.6292], ["O", 0.8614, 0.5449, 0.5242], ["Be", 0.179, 0.2267, 0.3268], ["Be", 0.9916, 0.2393, 0.4707], ["O", 0.8248, 0.9597, 0.7186], ["Be", 0.73, 0.0653, 0.7316], ["O", 0.6932, 0.6985, 0.4329], ["Be", 0.923, 0.5604, 0.9531], ["O", 0.0483, 0.2805, 0.3393], ["O", 0.2431, 0.1773, 0.4402], ["O", 0.6527, 0.4699, 0.4211], ["O", 0.9131, 0.9668, 0.0079], ["Ti", 0.4698, 0.9071, 0.3832], ["O", 0.1657, 0.4873, 0.2917], ["O", 0.9852, 0.8135, 0.7736], ["Ti", 0.6618, 0.5822, 0.0502], ["O", 0.035, 0.1516, 0.0845], ["O", 0.0432, 0.0431, 0.783], ["O", 0.5652, 0.6074, 0.6249], ["O", 0.9435, 0.1159, 0.4477], ["Ti", 0.8219, 0.4305, 0.4101], ["O", 0.532, 0.6992, 0.0752], ["O", 0.7933, 0.2691, 0.0398], ["Be", 0.5544, 0.9003, 0.8094], ["O", 0.245, 0.7769, 0.6199], ["O", 0.4635, 0.1709, 0.5712], ["Be", 0.8262, 0.2428, 0.6184], ["O", 0.4657, 0.8045, 0.7378], ["O", 0.0341, 0.6386, 0.9303], ["O", 0.6058, 0.9506, 0.4981], ["Ti", 0.3029, 0.8884, 0.9659], ["O", 0.5555, 0.8382, 0.278], ["Ti", 0.8044, 0.3237, 0.8621], ["Ti", 0.7898, 0.8102, 0.7612], ["O", 0.8316, 0.9469, 0.4192], ["O", 0.0277, 0.9258, 0.5834], ["O", 0.4648, 0.7726, 0.5], ["O", 0.239, 0.685, 0.2808]]}, "run_times": ["r²SCAN and HSE06 on the channel's crystal in our DFT code (8 atoms): 26 s on 16 vCPUs (Intel Xeon).", "melt, quench and vibrations of the glass with PET-MAD, 6 runs (120 atoms): 2,001 to 2,997 s each on 4 vCPUs (AMD EPYC, Intel Xeon).", "r²SCAN relaxation of the glass in our DFT code, 6 runs (120 atoms): 255 to 1,014 s each on 16 vCPUs (AMD EPYC, Intel Xeon).", "levels of the glass in our DFT code, once with HSE06 and twice with dielectric-dependent PBE0, 6 runs (120 atoms): 254 to 688 s each on 16 vCPUs (AMD EPYC, Intel Xeon).", "melt and quench of the insulator on the channel with PET-MAD, 10 runs (234 atoms): 1,028 to 6,361 s each on 16 vCPUs (AMD EPYC).", "r²SCAN relaxation of the stack in our DFT code, 10 runs (234 atoms): 130 to 381 s each on 16 vCPUs (AMD EPYC, Intel Xeon)."]}